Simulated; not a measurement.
{"formula": "BaSnSi3O9", "space_group": "P-6c2", "property": "Seebeck coefficient against doping and temperature", "of": {"carriers": "electrons"}, "method": {"name": "Boltzmann equation at a constant relaxation time, on r²SCAN's bands with spin–orbit coupling", "program": "The DFT code and BoltzTraP2 26.3.1", "known_error": "In our only tests with gaps over 1 eV in r²SCAN, on three oxides and TiCoSb, whose gaps reach 2.2 eV, it fell short of all 14 measured coefficients, typically by a third. Our checks add no k-points between the lines that a note describes, so a value can occasionally be off by several times what they show, above all where many bands cross near an edge, as in a supercell."}, "notes": ["Each mass is that of one parabolic band with as many electrons and the same conductivity or Seebeck coefficient.", "The values without an axis are for grains of all orientations side by side.", "While one sign of carrier conducts, the coefficient depends on how the relaxation time changes with energy, and not on its length. The second set of values has scattering in proportion to the density of states, which in doped crystals missed measurements by more, nearly always falling short, and sometimes had the wrong sign.", "The highest power factor is sought among the dopings of 10¹⁷ to 10²¹ per cm³ that give the coefficient the carriers' own sign, and leave the Fermi level within 0.5 eV of the gap.", "Doping only moves the Fermi level in the static crystal's bands, which is crude at 10²¹ per cm³. Phonon drag and polarons are left out, and whether the crystal can be so doped or so heated isn't calculated.", "The remaining notes are on the crystal's structure and ground state.", "The gap in r²SCAN is typically 20 to 30% too narrow, by our tests."], "caution": "Some of these results are doubtful; see the notes after them.", "values": {"net_doping_per_cm3": [1e+18, 1e+19, 1e+20, 1e+21], "seebeck_coefficient_microvolt_per_K": {"300 K": [-409, -218, -71, null], "600 K": [-500, -304, -129, null], "900 K": [-554, -357, -172, null]}, "seebeck_coefficient_with_scattering_by_density_of_states_microvolt_per_K": {"300 K": [-363, -176, -45, null], "600 K": [-451, -256, -89, null], "900 K": [-502, -306, -125, null]}, "seebeck_coefficient_by_axis_microvolt_per_K": {"a": {"300 K": [-408, -217, -70, null], "600 K": [-498, -302, -127, null], "900 K": [-551, -354, -169, null]}, "c": {"300 K": [-410, -219, -73, null], "600 K": [-502, -306, -132, null], "900 K": [-558, -361, -177, null]}}, "conductivity_over_relaxation_time_1e18_per_ohm_m_s": {"300 K": [0.054, 0.53, 5.1, null], "600 K": [0.052, 0.52, 5.0, null], "900 K": [0.05, 0.5, 4.8, null]}, "conductivity_over_relaxation_time_by_axis_1e18_per_ohm_m_s": {"a": {"300 K": [0.049, 0.48, 4.6, null], "600 K": [0.047, 0.46, 4.4, null], "900 K": [0.044, 0.44, 4.2, null]}, "c": {"300 K": [0.063, 0.63, 6.2, null], "600 K": [0.062, 0.62, 6.1, null], "900 K": [0.061, 0.61, 5.9, null]}}, "fermi_level_above_the_conduction_band_bottom_eV": {"300 K": [-0.06, 0.01, 0.14, null], "600 K": [-0.17, -0.04, 0.13, null], "900 K": [-0.31, -0.12, 0.1, null]}, "conductivity_mass_in_electron_masses": {"300 K": [0.53, 0.53, 0.55, null], "600 K": [0.54, 0.55, 0.57, null], "900 K": [0.57, 0.57, 0.59, null]}, "seebeck_mass_in_electron_masses": {"300 K": [0.52, 0.52, 0.53, null], "600 K": [0.52, 0.53, 0.53, null], "900 K": [0.53, 0.53, 0.54, null]}, "highest_power_factor_over_relaxation_time_1e10_W_per_m_K2_s": {"300 K": 3.0, "600 K": 8.2, "900 K": 15}, "doping_at_that_power_factor_per_cm3": {"300 K": 3e+19, "600 K": 9e+19, "900 K": 2e+20}, "seebeck_coefficient_at_that_power_factor_microvolt_per_K": {"300 K": -129, "600 K": -134, "900 K": -136}, "gap_of_these_bands_eV": 4.66}, "structure": {"cell": {"a": 6.753, "c": 9.888}, "sites": [["Ba", "2a", 0, 0, 0], ["Sn", "2c", "1/3", "2/3", 0], ["Si", "6k", 0.4479, 0.0503, 0.25], ["O", "6k", 0.4173, 0.2774, 0.25], ["O", "12l", 0.0873, 0.41, 0.1144]], "relaxed_in": "r²SCAN", "starting_structure": "a measured one from the Crystallography Open Database"}, "ground_state": {"method": "r²SCAN", "program": "dft", "energy_above_hull_meV_per_atom": 0, "magnetic_order": "none"}, "notes_on_the_results": {"notes": ["The bands have a gap of 4.66 eV, against a gap of 4.66 eV without spin–orbit coupling.", "Within 0.3 eV of their bottom, the conduction bands have minima at Γ (one valley).", "The sums count the calculated bands' states within 1.2 eV of the band edges, with BoltzTraP2's limit on the Fermi function's argument (fd._FD_XMAX) set to 60. For the second set, our script finds the mean squared velocity at each energy in bins of 0.005 meV, on up to eight randomly shifted k-meshes.", "BoltzTraP2 interpolated the bands from 180 k-points that symmetry leaves distinct, and misses further points near the edges by about 1 meV. The crystal's lattice planes lie up to 9.9 Å apart, so each k-point near a band edge was put on a line of 16 across the zone, at right angles to those planes. As a check, the sums were repeated with lines of half as many, and with a Fourier series that is smoother from one line to the next, each time with other random shifts. That changes the given tables of Seebeck coefficients and conductivities by 3% or less, with a coefficient's size taken as at least 86 μV/K and at most 500.", "A null Seebeck coefficient at one doping is where the Fermi level would lie over 0.5 eV beyond the gap, which wasn't calculated."]}, "run_times": {"this_property": ["r²SCAN+SOC single point with band energies, 4 runs (28 atoms, 48 k-points): from 25 s (bands at 3 k-points) to 2.1 min (bands at 96 k-points) on 16 vCPUs, summing to 5.2 min.", "BoltzTraP2, band interpolation and Boltzmann transport, 3 runs (28 atoms, 28 bands): from 31 s (108 irreducible k-points) to 38 s (180 irreducible k-points) on 4 vCPUs (AMD EPYC), summing to 1.8 min.", "BoltzTraP2, band interpolation and search for valleys (28 atoms, 28 bands, 80 irreducible k-points): 2 s on 4 vCPUs (Intel Xeon).", "Together these used 91 vCPU-minutes."]}}